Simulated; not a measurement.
{"formula": "LaCe2Rh2Pd2Si4", "space_group": "Immm", "property": "magnetic ground state among collinear orders", "method": {"name": "r²SCAN", "program": "dft", "known_error": "On compounds of Ce, Yb and the actinides in our tests, it told rightly whether a magnet has a net moment or is an antiferromagnet in 29 of 41, and gave moments to 30 of 43 that have no magnetic order. Its competing phases and elements may have used any of our builds. Put on one zero, their energies agreed within 0.13 meV per atom in nine of ten, but about one magnetic run in fifty ended in another state."}, "notes": ["The moments are spins alone, and a site's is that within a sphere whose radius is about 0.4 of its atom's shortest bond.", "r²SCAN leaves the 4f electron of trivalent Ce at the Fermi level, which can make an insulator a metal. A partly filled 4f shell has several states in r²SCAN, and a calculation can end in one that is up to 0.1 eV per atom above the lowest.", "r²SCAN can give a metal moments that are too large, or that the real one lacks, and can choose the wrong order.", "The moment on Ce is the spin alone, without the orbital moment, which opposes the spin and is usually larger."], "caution": "Some of these results are doubtful; see the notes after them.", "values": {"magnetic_order": "antiferromagnetic", "kind_of_order_is_decided_in_this_method": false, "net_moment_μB_per_formula_unit": 0.0, "site_moments_μB": {"Ce": [0.89, -0.89]}, "list_of_orders": [{"order": "the ground state's order (spins opposed in all of the Ce–Ce pairs at 4.12 Å, none at 4.22 Å, half at 5.88 Å, all at 5.90 Å and none at 7.26 Å)", "energy_meV_per_magnetic_atom": -3.1}, {"order": "spins opposed in none of the Ce–Ce pairs at 4.12 Å, none at 4.22 Å, all at 5.88 Å, none at 5.90 Å and none at 7.26 Å", "energy_meV_per_magnetic_atom": -2.8}, {"order": "spins opposed in all of the Ce–Ce pairs at 4.12 Å, none at 4.22 Å, half at 5.88 Å, all at 5.90 Å and all at 7.26 Å", "energy_meV_per_magnetic_atom": -2.6}, {"order": "spins opposed in none of the Ce–Ce pairs at 4.12 Å, none at 4.22 Å, all at 5.88 Å, none at 5.90 Å and all at 7.26 Å", "energy_meV_per_magnetic_atom": -2.3}, {"order": "parallel spins", "energy_meV_per_magnetic_atom": 0}]}, "structure": {"cell": {"a": 4.119, "b": 4.223, "c": 24.693}, "sites": [["La", "2a", 0, 0, 0], ["Ce", "4j", 0.5, 0, 0.3531], ["Rh", "4i", 0, 0, 0.2496], ["Pd", "4j", 0.5, 0, 0.101], ["Si", "4i", 0, 0, 0.4509], ["Si", "4j", 0.5, 0, 0.2002]], "relaxed_in": "r²SCAN", "starting_structure": "a calculated one from the Open Quantum Materials Database"}, "ground_state": {"method": "r²SCAN", "program": "dft", "energy_above_hull_meV_per_atom": 2}, "notes_on_the_results": {"notes": ["By their coarse meshes of k-points, the list's energies can be several meV off.", "The magnetic order is undecided, since the lowest states are too close to rank with confidence. One of them has a net moment of 2.1 μB per formula unit, and the values are for another. Spins are opposed in all of the Ce–Ce pairs at 4.12 Å and in none at 4.22 Å. The spins form (101) layers 1.2 to 2.9 Å apart, two up and two down.", "This is the lowest state found from 11 collinear starts. The list's distances and energies, per Ce, are from rougher runs with fewer k-points, on the structure relaxed from parallel spins. With the full k-points, and relaxed only where that promised a gain, this state lies 3.5 meV per Ce below parallel spins. Relaxing this order promised next to no gain, so its structure is the one to which the parallel start relaxed. The list leaves out further states, from +0.7 up."]}}